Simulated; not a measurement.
{"formula": "Ba3Sn4P6", "space_group": "P2_1/m", "property": "Mössbauer parameters", "of": {"nucleus": "119Sn"}, "method": {"name": "r²SCAN+rVV10", "program": "dft", "known_error": "In our tests its isomer shifts missed 27 measured ones by 0.12 mm/s on average, and its splittings were typically a quarter off, and too large for tin(II)."}, "notes": ["The parameters are for atoms at rest. Velocities are for the γ ray of 23.87 keV. The splitting has the sign of eQVzz, for the excited level's tabulated quadrupole moment Q of −132 mb (Stone, IAEA, INDC(NDS)-0833, 2021). A site's number counts its element's sites in the structure's order.", "The isomer shift is against CaSnO₃ or SnO₂, from the density at the nucleus by a straight line that is fitted to the measured shifts of 27 sites. How well it ranks similar crystals hasn't been tested.", "Spin–orbit coupling is left out, which can move the gradients at and beside Sn. In our tests it moved some heavy elements' by next to nothing, and Bi's in Bi₂Se₃ by over half.", "Where the asymmetry is near 1, the signs and Vzz's axis say little."], "caution": "The crystal's structure or ground state is in some doubt; see the notes after the results.", "structure": {"cell": {"a": 8.088, "b": 7.69, "c": 12.214, "beta": 99.76}, "sites": [["Ba", "2e", -0.0014, 0.25, 0.4756], ["Ba", "2e", 0.0935, 0.25, 0.8611], ["Ba", "2e", 0.5845, 0.25, 0.849], ["Sn", "2e", 0.1618, 0.25, 0.186], ["Sn", "2e", 0.6833, 0.25, 0.1882], ["Sn", "4f", 0.4739, 0.0655, 0.3947], ["P", "2e", 0.3945, 0.25, 0.069], ["P", "2e", 0.8865, 0.25, 0.0551], ["P", "4f", 0.1822, 0.5183, 0.3087], ["P", "4f", 0.2754, 0.0176, 0.6885]], "relaxed_in": "r²SCAN+rVV10", "starting_structure": "a guess, made by putting other elements into another crystal's structure, and relaxing or resizing it with learned potentials"}, "values": {"sites": {"Sn1": {"isomer_shift_mm_per_s": 1.61, "quadrupole_splitting_mm_per_s": -0.11, "Vzz_1e21_V_per_m2": 1.2, "asymmetry": 0.95, "Vzz_axis": "at 50° to its shortest bond (to P)"}, "Sn2": {"isomer_shift_mm_per_s": 1.6, "quadrupole_splitting_mm_per_s": 0.12, "Vzz_1e21_V_per_m2": -1.42, "asymmetry": 0.3, "Vzz_axis": "along c"}, "Sn3": {"isomer_shift_mm_per_s": 1.78, "quadrupole_splitting_mm_per_s": 0.37, "Vzz_1e21_V_per_m2": -4.51, "asymmetry": 0.06, "Vzz_axis": "at 80° to its shortest bond (to P)"}}, "mean_isomer_shift_mm_per_s": 1.69}, "ground_state": {"method": "r²SCAN+rVV10", "program": "dft", "energy_above_hull_meV_per_atom": 28, "magnetic_order": "none"}, "notes_on_the_results": {"notes": ["By Löwdin's projections, Sn1's valence shell holds 1.23 s and 2.23 p electrons, of which the p orbital along the axis of Vzz holds 0.75 electrons, and the two across it 0.74 each on average; Sn2's valence shell holds 1.23 s and 2.23 p electrons, of which the p orbital along the axis of Vzz holds 0.74 electrons, and the two across it 0.75 each on average; Sn3's valence shell holds 1.28 s and 2.49 p electrons, of which the p orbital along the axis of Vzz holds 0.89 electrons, and the two across it 0.80 each on average. These counts move charge from anions to cations, so they compare only between sites with like neighbours, and to about 0.03 electron. In our tests an imbalance of under 0.2 electron followed the gradient poorly. In a few test crystals an s electron was worth about +3.6 mm/s of shift, and a p electron −0.4.", "The remaining notes are on the crystal's structure and ground state.", "At its size, the gap in r²SCAN+rVV10 is typically 20 to 40% too narrow, by our tests, and can be under half the real one."]}, "run_times": {"this_property": ["r²SCAN+rVV10 single point with electric field gradients (26 atoms, 60 k-points): 21 s on 16 vCPUs (AMD EPYC).", "r²SCAN+rVV10 single point (26 atoms, 60 k-points): 24 s on 16 vCPUs (AMD EPYC).", "Together these used 12 vCPU-minutes."]}}